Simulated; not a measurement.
{"formula": "Ag2HgSiS4", "space_group": "Pmn2_1", "property": "point defect", "of": {"defect": "Al on Si's site"}, "method": {"name": "HSE06 supercell at one k-point, with the atoms held where r²SCAN left them after a search in PBEsol, and corrected for its size", "program": "VASP 6.6.1, with our DFT code for the band gap and the permittivities, and pydefect 0.10.1 for the correction"}, "notes": ["Charges from +1 to −1 were calculated, in a supercell of 48 atoms whose images lie 9.7 Å apart. There, at one mean-value k-point, away from Γ, VASP relaxed twelve defect structures with PBEsol, and then, with r²SCAN, the best at each charge that the defect held. A relaxation stops, often at its first step in the second functional, once it is predicted to gain under 4 meV more in the first or 8 meV in the second, and that gain is counted. One that runs out of steps may have up to 50 meV left. The size correction (after Kumagai and Oba) uses a static permittivity of 9.7 to 16.7 by axis.", "VASP then ran HSE06 on three of the defect's structures and on the perfect cell, with the atoms held. Those are the states that were stable in r²SCAN or might become so, and the hybrid hasn't tested any other charge. The valence-band top is the perfect cell's highest level, moved by r²SCAN's step from its k-point to the true top, and the gap of 1.7 eV is HSE06's by our DFT code. These values leave out spin–orbit coupling, which hardly changes the ground state's gap.", "This Al has no valence electron left to give once the defect's charge is −1, so at +1 the further holes are on the host's atoms. Only the nearest neighbours are listed, so longer bonds may be left out.", "The remaining notes are on the crystal's structure and ground state.", "r²SCAN puts Cu's and Ag's filled d levels too high, so such a compound's gap is typically 0.6 to 1.1 eV too narrow, and can close."], "caution": "Some of these results are doubtful; see the notes after them.", "values": {"host_band_gap_eV": 1.65, "stable_charges": [1, 0, -1], "transition_levels": [{"charges": "+1/0", "above_valence_band_eV": 0.07, "below_conduction_band_eV": 1.58}, {"charges": "0/-1", "above_valence_band_eV": 0.07, "below_conduction_band_eV": 1.58, "kind": "shallow acceptor"}]}, "structure": {"cell": {"a": 7.665, "b": 7.04, "c": 6.636}, "sites": [["Ag", "4b", 0.2412, 0.1707, 0], ["Hg", "2a", 0, 0.3673, 0.4858], ["Si", "2a", 0, 0.6756, 0.9825], ["S", "2a", 0, 0.3913, 0.8726], ["S", "2a", 0, 0.6852, 0.3037], ["S", "4b", 0.2252, 0.827, 0.8778]], "relaxed_in": "r²SCAN", "starting_structure": "a guess, made by putting other elements into another crystal's structure, and relaxing or resizing it with learned potentials"}, "ground_state": {"method": "r²SCAN", "program": "our DFT code", "energy_above_hull_meV_per_atom": 0, "magnetic_order": "none"}, "notes_on_the_results": {"notes": ["As the Fermi level rises through the gap, the defect's charge goes from +1 to 0, then −1. (+1/0) lies 0.07 eV above the valence-band top and 1.58 eV below the conduction-band bottom. (0/−1) is shallow: no deeper state of its hole was found, and a hydrogen-like model with a calculated band mass of 0.89 free-electron masses binds it by roughly 0.074 eV.", "Counting from the valence-band top, the study from r²SCAN's energies, in the same gap, has (0/−1) at 0.40 eV. Not all of that study's levels are settled.", "At a charge of −1, it has 4 S at 2.24 Å, where Si had 4 S at 2.14 Å. At a charge of +1, it has 4 S at 2.17 to 2.28 Å, where Si had 4 S at 2.14 Å, and lies 0.4 Å off the site, and one S atom has moved 0.9 Å off its site, and two S have formed a bond of 2.14 Å.", "A shallow level's depth isn't the hybrid's own, since the model takes its mass and permittivity from the study in r²SCAN. The level (+1/0) lies so near the valence-band top that the charge +1 may not be stable."], "on_the_method": {"known_error": "Only two deep acceptors' levels were checked, which were 0.06 and 0.13 eV deeper than measured."}}, "run_times": {"this_property": ["Our DFT code, r²SCAN single point (16 atoms, 36 k-points): 14 s on 4 vCPUs (AMD EPYC).", "Our DFT code, HSE06 single point (16 atoms, 54 k-points): 2.8 min on 16 vCPUs (AMD EPYC).", "Our DFT code, r²SCAN single point with band energies (16 atoms, 54 k-points, bands at 4 k-points): 20 s on 4 vCPUs (AMD EPYC).", "Our DFT code, r²SCAN DFPT Γ-point phonons, permittivity and Born charges with their ground state (16 atoms, 72 k-points, 294-point k-mesh for the density and further k-points of its own for the field's response): 4.0 min on 16 vCPUs (AMD EPYC).", "Our DFT code, r²SCAN DFPT Γ-point phonons with their ground state (16 atoms, 250 k-points): 3.8 min on 16 vCPUs (AMD EPYC).", "pydefect, finite-size charge corrections, 14 runs: 2 to 3 s each on 4 vCPUs, summing to 35 s.", "Its runs, timed or not, include those on the perfect crystal, and the semilocal search for the defect's structures."]}}